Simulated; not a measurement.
{"material": "amorphous La₀.₈Zr₀.₂O₁.₆ on monolayer MoTe₂", "family": "amorphous insulators on monolayer channels", "design": {"channel": "MoTe2", "host": "La", "guest": "Zr", "share": 0.2, "nitrogen": 0}, "what": "one cell of amorphous La₀.₈Zr₀.₂O₁.₆", "formula": "La28Zr7O56", "method": "Quenched from the melt with the learned potential PET-MAD, which also gave the vibrations, and relaxed with its cell in r²SCAN (our DFT code). The gap with vibrations is from one snapshot, so its difference from the gap at rest is noisy. A gap is at Γ. It passes over one filled level for every 20 anions, and up to as many empty ones that are spread over fewer than ten atoms. The optical permittivity is from r²SCAN in VASP.", "check_against_measurements": {"summary": "This method failed its check, against 20 barriers for holes by photoemission on MoS₂ and WS₂ of one or more layers. A change of insulator was 1.31 eV off (root mean square), where 0.5 was allowed and predicting no change gives 1.28. The values were 1.0 eV off, and the worst, one each of TiO₂ and ZnO, 2.5 eV. Three changes of channel on silica were 0.95 eV off, against 0.57. Six conduction edges by internal photoemission were from 0.4 eV too low to 1.4 eV too high. These figures are from before hydrogen was tethered to the anions in the melt. The channel's gap, which the barrier for electrons subtracts, is unchecked, as are the density, the permittivity and the bonds.", "properties": {}}, "caveats": ["By our own rule, a cell is partly crystallised if its cations' strongest Bragg peak is over half a perfect crystal's. Glassy ones have 0.15 to 0.4 of it, and some lie between.", "The hybrid's gaps of these glasses can miss those of real films by about 2 eV either way. Silica's is 9.9 eV against a measured 8.9 (Afanas'ev and Stesmans, 2000)."], "quench_ps": 14.1, "partly_crystallised": false, "density_g_cm3": 6.079, "optical_permittivity_zz": 4.294, "gap_ev": {"r2scan": 4.094, "hse06": 5.132, "dielectric_dependent_pbe0": 5.724, "dielectric_dependent_pbe0_with_vibrations": 5.513}, "cations": {"La": {"anions_around": 6.714, "median_bond_angstrom": 2.49}, "Zr": {"anions_around": 5.714, "median_bond_angstrom": 2.104}}, "largest_force_left_ev_angstrom": 0.027, "structure_from_learned_potential": {"lattice_angstrom": [[11.36, 0.0, 0.0], [0.0, 11.36, 0.0], [0.0, 0.0, 11.36]], "sites_fractional": [["O", 0.5306, 0.5121, 0.1661], ["La", 0.5359, 0.6824, 0.2914], ["O", 0.932, 0.8845, 0.2639], ["O", 0.3988, 0.1623, 0.3798], ["La", 0.0396, 0.361, 0.1779], ["Zr", 0.7609, 0.865, 0.2036], ["O", 0.1396, 0.8513, 0.6836], ["O", 0.6782, 0.8735, 0.3615], ["La", 0.2962, 0.8524, 0.2153], ["O", 0.7326, 0.4143, 0.8468], ["La", 0.3163, 0.8215, 0.5718], ["O", 0.1886, 0.008, 0.9223], ["O", 0.849, 0.8389, 0.0364], ["O", 0.1384, 0.1126, 0.527], ["O", 0.1365, 0.5412, 0.1074], ["La", 0.0422, 0.2935, 0.4964], ["Zr", 0.5231, 0.7817, 0.9655], ["O", 0.775, 0.6783, 0.2321], ["O", 0.5429, 0.1298, 0.6342], ["O", 0.6186, 0.2554, 0.1109], ["O", 0.5766, 0.8509, 0.1318], ["La", 0.994, 0.6861, 0.1891], ["La", 0.8206, 0.6951, 0.8921], ["O", 0.1346, 0.4613, 0.5764], ["La", 0.5442, 0.0706, 0.0719], ["O", 0.8556, 0.987, 0.5381], ["La", 0.7636, 0.1642, 0.5828], ["O", 0.3351, 0.01, 0.6686], ["O", 0.5581, 0.8897, 0.6121], ["La", 0.0371, 0.0042, 0.0949], ["O", 0.6834, 0.6249, 0.7118], ["La", 0.7952, 0.9953, 0.8928], ["O", 0.37, 0.7411, 0.0376], ["O", 0.3203, 0.6206, 0.6051], ["La", 0.2706, 0.2041, 0.9621], ["O", 0.6613, 0.1703, 0.3632], ["O", 0.2331, 0.5827, 0.8836], ["La", 0.7058, 0.4631, 0.069], ["O", 0.1267, 0.8211, 0.0967], ["O", 0.5966, 0.9367, 0.9036], ["Zr", 0.2606, 0.168, 0.2594], ["O", 0.4142, 0.8535, 0.3876], ["La", 0.7426, 0.801, 0.5749], ["O", 0.7331, 0.1636, 0.7943], ["O", 0.4397, 0.3675, 0.6584], ["O", 0.327, 0.6483, 0.2563], ["La", 0.8074, 0.528, 0.3902], ["La", 0.3421, 0.1926, 0.5787], ["O", 0.7358, 0.3951, 0.5642], ["O", 0.3937, 0.3789, 0.9087], ["O", 0.8196, 0.8476, 0.7616], ["La", 0.217, 0.8049, 0.8968], ["O", 0.8649, 0.2945, 0.0836], ["O", 0.9084, 0.5575, 0.0368], ["La", 0.5593, 0.289, 0.8099], ["O", 0.1632, 0.0084, 0.2827], ["Zr", 0.7959, 0.496, 0.6927], ["O", 0.1022, 0.3634, 0.9379], ["La", 0.9123, 0.2861, 0.8684], ["O", 0.6421, 0.6396, 0.4587], ["O", 0.8795, 0.6204, 0.574], ["O", 0.3611, 0.0512, 0.1471], ["O", 0.9556, 0.4973, 0.7814], ["La", 0.5135, 0.3363, 0.2916], ["La", 0.514, 0.5477, 0.5888], ["Zr", 0.7751, 0.2128, 0.2266], ["O", 0.4391, 0.4885, 0.4113], ["La", 0.1021, 0.0562, 0.734], ["O", 0.9414, 0.2285, 0.6654], ["La", 0.5445, 0.0072, 0.4297], ["La", 0.2634, 0.4337, 0.748], ["O", 0.4176, 0.8252, 0.8125], ["O", 0.6276, 0.6467, 0.9659], ["La", 0.2333, 0.5436, 0.4011], ["O", 0.0048, 0.5204, 0.324], ["O", 0.4591, 0.1236, 0.8829], ["O", 0.9225, 0.2327, 0.3282], ["O", 0.2215, 0.2284, 0.75], ["O", 0.7582, 0.0456, 0.1432], ["Zr", 0.4911, 0.9869, 0.753], ["O", 0.184, 0.3145, 0.345], ["O", 0.7267, 0.3917, 0.267], ["O", 0.1429, 0.7552, 0.4486], ["La", 0.3454, 0.5194, 0.0681], ["La", 0.0359, 0.9464, 0.4346], ["La", 0.063, 0.6569, 0.646], ["O", 0.9697, 0.0926, 0.9051], ["O", 0.1336, 0.1842, 0.1241], ["O", 0.3469, 0.302, 0.1599], ["O", 0.0321, 0.7027, 0.8605], ["Zr", 0.0649, 0.5392, 0.9389]]}, "structure_after_r2scan": {"lattice_angstrom": [[11.757, -0.158, -0.141], [-0.158, 11.224, 0.023], [-0.141, 0.023, 11.232]], "sites_fractional": [["O", 0.5291, 0.5161, 0.1617], ["La", 0.5407, 0.6914, 0.2842], ["O", 0.9326, 0.8803, 0.2725], ["O", 0.3909, 0.1678, 0.3865], ["La", 0.0377, 0.3564, 0.1786], ["Zr", 0.7671, 0.8644, 0.2094], ["O", 0.144, 0.8561, 0.6755], ["O", 0.6812, 0.8793, 0.3639], ["La", 0.2939, 0.8471, 0.2159], ["O", 0.7326, 0.4243, 0.8474], ["La", 0.3074, 0.8147, 0.567], ["O", 0.1765, 0.0028, 0.9224], ["O", 0.8588, 0.8376, 0.0433], ["O", 0.1328, 0.1157, 0.5331], ["O", 0.1355, 0.5395, 0.117], ["La", 0.0303, 0.2894, 0.4995], ["Zr", 0.5261, 0.7833, 0.957], ["O", 0.7737, 0.6752, 0.23], ["O", 0.5413, 0.1647, 0.653], ["O", 0.6135, 0.2645, 0.0617], ["O", 0.5889, 0.8477, 0.1272], ["La", 0.9939, 0.6818, 0.1998], ["La", 0.8296, 0.6985, 0.8918], ["O", 0.1295, 0.4591, 0.5777], ["La", 0.5443, 0.0702, 0.0823], ["O", 0.882, 0.9838, 0.5486], ["La", 0.7596, 0.1485, 0.6068], ["O", 0.3823, 0.0017, 0.6125], ["O", 0.6242, 0.951, 0.6243], ["La", 0.0405, 0.9942, 0.0917], ["O", 0.6874, 0.6314, 0.7015], ["La", 0.7911, 0.9982, 0.9109], ["O", 0.3773, 0.7497, 0.0344], ["O", 0.325, 0.6129, 0.6003], ["La", 0.2714, 0.1963, 0.9656], ["O", 0.6213, 0.1494, 0.2969], ["O", 0.2301, 0.5857, 0.8879], ["La", 0.7032, 0.4731, 0.0674], ["O", 0.1302, 0.8107, 0.0975], ["O", 0.5969, 0.9427, 0.9044], ["Zr", 0.2557, 0.1669, 0.2651], ["O", 0.4224, 0.8478, 0.39], ["La", 0.7548, 0.8084, 0.5737], ["O", 0.7339, 0.1675, 0.8045], ["O", 0.4355, 0.38, 0.6798], ["O", 0.3346, 0.6431, 0.2606], ["La", 0.7995, 0.5208, 0.3895], ["La", 0.3426, 0.2019, 0.5845], ["O", 0.7538, 0.3845, 0.564], ["O", 0.3801, 0.3777, 0.9195], ["O", 0.8287, 0.8563, 0.7708], ["La", 0.222, 0.8076, 0.8912], ["O", 0.8594, 0.2987, 0.0846], ["O", 0.9153, 0.5582, 0.0372], ["La", 0.5558, 0.2944, 0.8331], ["O", 0.1698, 0.002, 0.2876], ["Zr", 0.7935, 0.5, 0.6915], ["O", 0.0942, 0.3674, 0.9363], ["La", 0.9056, 0.2924, 0.8729], ["O", 0.6384, 0.6298, 0.4499], ["O", 0.8792, 0.6254, 0.5694], ["O", 0.3604, 0.0541, 0.1517], ["O", 0.9498, 0.5023, 0.78], ["La", 0.5071, 0.3335, 0.2808], ["La", 0.5104, 0.5456, 0.5874], ["Zr", 0.7725, 0.2129, 0.2172], ["O", 0.4266, 0.4563, 0.422], ["La", 0.0764, 0.0579, 0.7358], ["O", 0.9391, 0.2185, 0.6744], ["La", 0.5348, 0.011, 0.4306], ["La", 0.2617, 0.4335, 0.7546], ["O", 0.4236, 0.8321, 0.7963], ["O", 0.6309, 0.653, 0.9558], ["La", 0.2384, 0.5291, 0.4008], ["O", 0.9894, 0.5079, 0.3245], ["O", 0.4514, 0.117, 0.8828], ["O", 0.906, 0.2268, 0.3289], ["O", 0.2208, 0.2193, 0.7543], ["O", 0.7655, 0.0428, 0.1346], ["Zr", 0.5048, 0.0002, 0.7477], ["O", 0.1721, 0.3082, 0.3488], ["O", 0.7134, 0.3817, 0.2629], ["O", 0.1435, 0.7431, 0.4392], ["La", 0.3407, 0.5206, 0.0731], ["La", 0.0442, 0.9418, 0.4415], ["La", 0.0591, 0.6498, 0.6404], ["O", 0.9645, 0.096, 0.9118], ["O", 0.1323, 0.1795, 0.1263], ["O", 0.3358, 0.3088, 0.1666], ["O", 0.0384, 0.7049, 0.8564], ["Zr", 0.0663, 0.5439, 0.944]]}, "run_times": ["r²SCAN and HSE06 on the channel in our DFT code, 2 runs (3 to 12 atoms): 17 to 235 s each on 16 vCPUs (AMD EPYC, Intel Xeon).", "melt, quench and vibrations of the glass with PET-MAD, 6 runs (91 atoms): 1,679 to 1,784 s each on 4 vCPUs (AMD EPYC).", "r²SCAN relaxation of the glass in our DFT code, 6 runs (91 atoms): 136 to 759 s each on 16 vCPUs (AMD EPYC, Intel Xeon).", "levels of the glass in our DFT code, once with HSE06 and twice with dielectric-dependent PBE0, 6 runs (91 atoms): 269 to 463 s each on 16 vCPUs (AMD EPYC, Intel Xeon).", "melt and quench of the film with PET-MAD, 16 runs (142 atoms): 1,518 to 3,290 s each on 4 vCPUs (AMD EPYC).", "relaxation of the sheet on the film with PET-MAD and D3, 16 runs (178 atoms): 499 to 739 s each on 4 vCPUs (AMD EPYC).", "r²SCAN+rVV10 relaxation of the stack in our DFT code, 16 runs (178 atoms): 115 to 653 s each on 16 vCPUs (AMD EPYC, Intel Xeon)."]}